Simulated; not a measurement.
{"material": "Co₂P on GaN(000-1)", "family": "contacts to nitride semiconductors", "design": {"semiconductor": "GaN", "face": "(000-1)", "contact": "Co2P"}, "method": "Our DFT code. The contact is strained by up to 7% to fit the semiconductor's face, in up to eight orientations. For each, the learned potential PET-MAD searches where the two crystals end and how their outer atoms lie. Cells are ranked by its interface energy plus its energy for straining 1 nm of the contact. The lowest four, of those within 0.4 J/m² of the lowest, are relaxed in r²SCAN with PAW at 480 eV. Each alternates semiconductor and contact, with no vacuum and two interfaces, which are searched separately. Unless the face is polar, its barrier is the mean of the two. The electrostatic potential in the semiconductor's middle places the bulk's HSE06 band edges against r²SCAN's Fermi level, and the result is the mean over the cells. A cell's k-mesh is shifted to leave out the zone's centre and its other high-symmetry points, so that r²SCAN's narrow gap holds the Fermi level back less. VASP supplied the edges' small steps from the k-mesh to the true extrema, and the valence edge's rise by spin–orbit coupling.", "check_against_measurements": {"summary": "This method failed its comparison with measurements on such contacts. Against published electron barriers of 13 contacts on GaN and AlN, it was 1.16 eV off (root mean square), though studies of n-type and p-type layers differ by more than that among themselves. Within one study, the difference between two contacts was 1.00 eV off, which is worse than the 0.42 eV of predicting none. AlGaN₂, BN, most compounds and interface energies are unchecked. That comparison came before the search was made to favour stoichiometric faces, and a rerun of most of its cases was still worse than predicting none. The calculated gaps of GaN and AlN are 3.15 and 5.61 eV, against a measured 3.43 (Liu et al., MRS Proceedings) and 6.02 (Physical Review B 82, 075208, 2010). So these values are this method's, and aren't known to be a real contact's.", "properties": {}}, "no_result": "1 of its 1 cells gave no result, as their electrons didn't reach self-consistency, their distances or energies were impossible, or their runs were lost.", "run_times": ["structure search with the learned potential PET-MAD (114 atoms): 456 s on 16 vCPUs (Intel Xeon).", "r²SCAN relaxation in our DFT code (114 atoms): 5,474 s on 16 vCPUs (Intel Xeon).", "a step, with no result: 8,501 s on 16 vCPUs (AMD EPYC)."]}